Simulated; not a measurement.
{"step": "Ir(C2H4)Cl2* → IrCl2* + C2H4*", "face": "Ir(111)", "about": "Part of a network of reactions for the thermal atomic layer deposition of Ir on itself. The slab was cut from the crystal at rev-vdW-DF2's lattice (a = 3.859 Å), and is 11.1 Å thick, with its lowest 67% of atoms held. In rev-vdW-DF2's tests of this slab with Cl, CO and an adatom, a finer k-mesh than the energies' moved an energy of adsorption by up to 0.02 eV (1.0%), a wider cell (where the site was the same) by 0.05 eV (2.3%), and more held layers by 0.06 eV (2.9%), where the percentages are of those energies' mean size.", "method": "Plane-wave PAW DFT in our DFT code. rev-vdW-DF2 made the structures and vibrations, from starts that learned potentials proposed, and r²SCAN+rVV10, optB88-vdW and RPBE are single points on those structures. optB88-vdW is close kin to rev-vdW-DF2, so their agreement shows little, and RPBE has no dispersion, so it binds large fragments too weakly. A star marks what is adsorbed. Each fragment is alone in its cell on a clean face, where a film that grows is crowded and rough. Energies are electronic, with no zero-point energy unless they say so. The slab is Ir96, with its lowest 64 atoms held, in a cell of 1.03 nm² by 27.5 Å, with a dipole correction. Its k-mesh is 2×2 shifted for structures and 3×3 shifted for energies, which are extrapolated from a Gaussian smearing of 0.2 eV. Each energy had a search for lower electronic states. rev-vdW-DF2's also tested for a magnet, and the other methods have spin only where it found one. Wavenumbers are with the slab held still, so by the reduced mass the stretch of a bond to one of its atoms is too low, by up to about half where that atom is much the lighter. Reactants and products are each at their lowest found, and apart, from runs that aren't among those timed here. Atoms count as bonded within 1.22 times the sum of their covalent radii plus 0.1 Å, and hollows of different stacking aren't told apart.", "search": "The learned potential PET-MAD began 32 scans, and refined the lowest, which it also tried at 24 other places. Another learned potential climbed from 32 copies of the lowest tops. DFT tried 3 of the lowest paths, and a lower one may exist. Moves between sites and conformers are taken to be faster than the step. One calculator jumped between all these structures, which is the likely cause of any warning on its trajectory's energy.", "known_errors": ["Against 15 barriers of small molecules on Ru, Rh, Ir and NiAl, derived from measurements (three are those of functionals that match molecular beams, one of them RPBE), the mean absolute error was 0.41 eV (46% of the mean size) in rev-vdW-DF2, 0.50 (55%) in r²SCAN+rVV10, 0.35 (39%) in optB88-vdW and 0.16 (18%) in RPBE. On average rev-vdW-DF2 put the 7 from the gas 0.56 eV (77%) too low, the 5 splittings on the surface 0.29 eV (31%) too low and the 3 recombinations 0.28 eV (22%) too high. In rev-vdW-DF2, 29 differences between them of over 0.2 eV (0.87 on average) were 58% off, and 86% had the right sign. So rev-vdW-DF2 missed our pass mark (0.2 eV and 25%, with differences under 50% off and 85% right in sign). RPBE met it. Trends between faces are barely tested. No measured case had a halogen, a precursor or a large ligand, or was on Mo or a silicide.", "In all 26 whole reactions that were checked against tabulated enthalpies (of metal halides, carbonyls and RuO₄), all four methods put the way from the gaseous precursor to the film too far uphill, by a mean 1.6 to 1.9 eV a molecule (47% to 57% of the mean size). Their spread doesn't show this error, and how it's shared among the steps is unknown.", "A random 162 steps were searched again on PET-MAD alone, about three times as hard and from another seed. In rev-vdW-DF2 its top was over 0.1 eV lower (about 14% of a typical barrier) in 24, and that much higher in 11. Only 10 of the lower ones were converged saddles that lead to the products, and those were at most 0.5 eV lower.", "As a test of the program alone, VASP made r²SCAN+rVV10 single points on the same structures for 1099 steps of smaller fragments without spin. Its barriers differed from our DFT code's by a mean 0.004 eV (0.6% of their mean size), and by at most 0.03."], "outcome": "The top is a saddle that was converged on DFT's forces, with a negative curvature along its mode. DFT relaxations from its two sides gave the structures before and after it. Those could stop at 0.05 eV/Å, so either may be a shelf and no true minimum.", "top_above_the_reactants_eV": {"rev-vdW-DF2": 0.44, "r²SCAN+rVV10": 0.5, "optB88-vdW": 0.47, "RPBE": 0.48, "range": "0.06 eV, 13% of their mean size (0.06 eV without RPBE)"}, "reaction_energy_eV": {"rev-vdW-DF2": -0.19, "r²SCAN+rVV10": -0.13, "optB88-vdW": -0.19, "RPBE": -0.23, "range": "0.10 eV, 54% of their mean size (0.06 eV without RPBE)", "signs": "agree"}, "rates": {"about": "By transition-state theory, at kT/h over the highest in free energy of the top and the two sides, with no tunnelling, diffusion or count of equivalent paths. Where two fragments meet, a constant is per site, and is to be multiplied by both coverages. The adsorbate's atoms vibrate harmonically on a rigid slab, with imaginary modes and those under 50 cm⁻¹ raised to that, which understates the entropy of what is loosely bound.", "°C": [200, 300, 400], "forward": {"rev-vdW-DF2_zero_point_change_to_the_top_eV": -0.07, "rev-vdW-DF2_prefactor_over_the_top_at_300_°C_per_s": "2.5e+12", "log10_rate_constant_per_s": {"rev-vdW-DF2": [8.4, 9.2, 9.7], "r²SCAN+rVV10": [7.8, 8.6, 9.2], "optB88-vdW": [8.1, 8.9, 9.4], "RPBE": [8.1, 8.8, 9.4], "range": [0.6, 0.6, 0.5], "range_without_RPBE": [0.6, 0.6, 0.5]}}, "backward": {"rev-vdW-DF2_zero_point_change_to_the_top_eV": -0.03, "rev-vdW-DF2_prefactor_over_the_top_at_300_°C_per_s": "6.3e+11", "log10_rate_constant_per_s": {"rev-vdW-DF2": [5.3, 6.5, 7.3], "r²SCAN+rVV10": [5.3, 6.4, 7.2], "optB88-vdW": [5.1, 6.3, 7.1], "RPBE": [4.6, 5.9, 6.7], "range": [0.7, 0.6, 0.6], "range_without_RPBE": [0.2, 0.2, 0.2]}}}, "in_rev-vdW-DF2": {"apart": {"Ir(C2H4)Cl2*": "Ir to 2 Ir; Cl to 1 Ir (×2)", "IrCl2*": "Ir to 3 Ir; Cl to 1 Ir", "C2H4*": "C to 1 Ir (×2)"}, "along_the_path": {"before": {"eV_against_the_top_on_the_structures_mesh": -0.05, "parting_Ir1–C2_Å": 2.43, "bonded": "Ir to 3 Ir; C to 1 Ir (×2); Cl to 1 Ir"}, "top": {"eV_against_the_top_on_the_structures_mesh": 0.0, "parting_Ir1–C2_Å": 2.64, "bonded": "Ir to 3 Ir; C to 1 Ir (×2); Cl to 1 Ir"}, "after": {"eV_against_the_top_on_the_structures_mesh": -0.29, "parting_Ir1–C2_Å": 3.44, "bonded": "Ir to 4 Ir; C to 1 Ir (×2); Cl to 1 Ir"}}, "at_the_top": {"bonds_to_the_slab_Å": {"Ir1–Ir(s)": [2.52, 2.58, 2.68], "C2–Ir(s)": [2.13], "C5–Ir(s)": [2.12], "Cl9–Ir(s)": [2.39]}, "own_bonds_Å": {"C2–H3": 1.13, "C2–H4": 1.1, "C2–C5": 1.51, "C5–H6": 1.1, "C5–H7": 1.1, "Ir1–Cl8": 2.27, "Ir1–Cl9": 2.36}, "bader_charge_e": -0.34, "bader_charges_e": {"Ir1": 0.44, "C2": -0.15, "H3": 0.03, "H4": 0.05, "C5": -0.1, "H6": 0.04, "H7": 0.03, "Cl8": -0.39, "Cl9": -0.28}, "work_function_eV": {"clean": 5.75, "with_it": 5.69}, "d_band_centre_of_the_bonded_atoms_when_clean_eV": -2.13, "largest_move_of_a_slab_atom_Å": 0.24, "wavenumbers_cm-1": "53i 38 84 88 102 124 128 156 193 243 255 341 386 484 603 708 919 977 1038 1088 1177 1299 1380 2635 2947 2998 3018", "structure_Å": "Ir1 0.00 0.00 2.12; C2 -2.12 1.57 2.23; H3 -1.21 1.58 2.90; H4 -2.84 0.85 2.64; C5 -2.64 2.98 2.15; H6 -3.62 3.09 2.65; H7 -1.94 3.73 2.53; Cl8 -0.24 -0.30 4.36; Cl9 2.03 -1.17 2.39; Ir(s) -0.28 -1.40 0.04; Ir(s) -1.62 1.00 0.24; Ir(s) 1.13 1.06 0.06; Ir(s) -2.96 3.36 0.09; Ir(s) 2.51 -1.38 0.06"}}, "notes_on_the_results": {"doubts": ["IrCl2* is 0.15 eV higher in rev-vdW-DF2 in the lowest pose found with no bond past the usual limit."]}, "run_times": ["a search for a fragment's poses with the learned potential PET-MAD (105 atoms): 1,405 s on 16 vCPUs (Intel Xeon).", "a search for a step's saddles with the learned potential PET-MAD (105 atoms): 2,359 s on 16 vCPUs (Intel Xeon).", "rev-vdW-DF2 search for a saddle and its ends in our DFT code, with the learned potential PET-MAD choosing the steps (105 atoms): 1,295 s on 16 vCPUs (AMD EPYC).", "rev-vdW-DF2 relaxation of a slab in our DFT code (96 atoms): 58 s on 16 vCPUs (AMD EPYC).", "rev-vdW-DF2 single point on a slab in our DFT code, with a search for lower electronic states, 3 runs (96 to 105 atoms): 30 to 653 s each on 16 vCPUs (AMD EPYC).", "r²SCAN+rVV10 single point on a slab in our DFT code, with a search for lower electronic states, 2 runs (96 to 105 atoms): 206 to 310 s each on 16 vCPUs (AMD EPYC).", "optB88-vdW single point on a slab in our DFT code, with a search for lower electronic states, 2 runs (96 to 105 atoms): 52 to 83 s each on 16 vCPUs (AMD EPYC).", "RPBE single point on a slab in our DFT code, with a search for lower electronic states, 2 runs (96 to 105 atoms): 39 to 60 s each on 16 vCPUs (AMD EPYC).", "searches for saddles and their ends with a learned potential, and not DFT (105 atoms): 20 s on one shared H100.", "rev-vdW-DF2 force constants of an adsorbate by finite differences in our DFT code, 2 runs (105 atoms): 518 to 2,866 s each on 16 vCPUs (AMD EPYC, Intel Xeon)."]}